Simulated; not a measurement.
{"formula": "MnNi3", "space_group": "Cmmm", "property": "relaxed structure and formation energy", "method": {"name": "r²SCAN", "program": "dft", "known_error": "On magnetic metals in our tests, it missed measured formation enthalpies by 0.08 eV per atom and volumes by 2% on average. Its competing phases and elements may have used any of our builds. Put on one zero, their energies agreed within 0.13 meV per atom in nine of ten, but about one magnetic run in fifty ended in another state."}, "notes": ["A learned potential took the relaxation's first steps, and DFT finished it. No distortion of lower symmetry was looked for, except any that an order of spins or orbitals brings, so the crystal may be unstable against one.", "The hull is built from a list of measured and predicted phases of these elements, in the same method. Most of those were relaxed by a learned potential and then loosely by DFT, which in a few left the potential's cell as it was.", "In our tests the cohesive energies of 22 transition metals missed by 0.4 eV per atom on average, and a compound carries its elements' errors in proportion.", "The states at the Fermi level are averaged over about 0.1 eV.", "A label such as Ni1 counts that element's sites, in the structure's order.", "The formation energy is relative to antiferromagnetic δ-Mn (lower in r²SCAN than its usual form) and ferromagnetic fcc Ni.", "r²SCAN can give a metal moments that are too large, or that the real one lacks, and can choose the wrong order."], "structure": {"cell": {"a": 5.053, "b": 6.897, "c": 2.586}, "sites": [["Mn", "2a", 0, 0, 0], ["Ni", "2b", 0.5, 0, 0], ["Ni", "4f", 0.25, 0.25, 0.5]], "relaxed_in": "r²SCAN", "before_relaxation": {"source": "a calculated one from the Alexandria database", "space_group": "Cmmm", "cell": {"a": 5.08, "b": 6.97, "c": 2.589}, "sites": [["Mn", "2a", 0, 0, 0], ["Ni", "2b", 0.5, 0, 0], ["Ni", "4f", 0.25, 0.25, 0.5]]}}, "values": {"formation_energy_eV_per_atom": -0.111, "energy_above_hull_meV_per_atom": 92, "cohesive_energy_eV_per_atom": 4.41, "band_gap_eV": 0.0, "states_at_fermi_level_per_eV_per_atom": 0.68, "unenhanced_sommerfeld_coefficient_mJ_per_K2_per_mol_of_atoms": 1.6, "density_g_per_cm3": 8.51, "volume_Å3_per_atom": 11.26, "magnetic_order": "ferromagnetic", "kind_of_order_is_decided_in_this_method": true, "net_moment_μB_per_formula_unit": 5.72, "dimensions_of_bonding": 3, "is_polar": false, "nearest_neighbours_Å": {"Mn–Ni": 2.5, "Ni–Ni": 2.5}, "neighbours": {"Mn": "10 Ni (8 at 2.50 and 2 at 2.53 Å) and 2 Mn at 2.59 Å [cuboctahedron]", "Ni1": "10 Ni (8 at 2.50 and 2 at 2.59 Å) and 2 Mn at 2.53 Å [cuboctahedron]", "Ni2": "4 Mn at 2.50 Å and 8 Ni (4 at 2.50, 2 at 2.53 and 2 at 2.59 Å) [cuboctahedron]"}, "lowest_mixture_of_other_formulas": [{"formula": "MnNi5", "space_group": "Cmmm", "share_of_atoms": 0.75, "formation_energy_eV_per_atom": -0.129, "structure_is_from": "Alexandria"}, {"formula": "MnNi", "space_group": "Pm-3m", "share_of_atoms": 0.25, "formation_energy_eV_per_atom": -0.292, "structure_is_from": "the Materials Project"}], "energy_above_that_mixture_meV_per_atom": 58}, "measured": ["Measured on Ni3Mn (ordered fcc, Pm-3m): band gap 0 eV (metallic, no gap).", "Measured on Ni3Mn (phase not stated): saturation moment per atom 1.02 μB.", "Measured on Ni0.75Mn0.25 (Pm-3m): saturation moment per atom 1.02 μB (atomically ordered).", "Measured on Ni3Mn (Cu3Au type, Pm-3m): saturation moment per atom 1.1 μB (0 K, ordered).", "Measured on MnNi3 (Pm-3m): volume 11.60 Å³/atom (diffraction)."], "notes_on_the_results": {"notes": ["The crystal lies 92 meV per atom above another structure of this formula, a measured one (COD 1523338) in space group Pm-3m. That structure has a formation energy of −0.203 eV per atom and 11.2 Å³ per atom, and is listed with 4 atoms in its primitive cell. On its own mesh of k-points, that structure's gap is zero in r²SCAN."]}, "run_times": {"relaxation_and_ground_state": ["The learned potential PET-OMat, first guess at the structure, which DFT may not use (4 atoms): 8 s on 4 vCPUs (AMD EPYC).", "r²SCAN single point, 7 runs (spin-polarised): from 9 s (4 atoms, 224 k-points) to 34 s (8 atoms, 480 k-points, light settings) on 4 vCPUs (Intel Xeon), summing to 2.3 min.", "r²SCAN single point, 6 runs (spin-polarised): from 9 s (8 atoms, 480 k-points, light settings) to 31 s (8 atoms, 1,000 k-points) on 16 vCPUs, summing to 93 s.", "r²SCAN relaxation, 4 runs (spin-polarised): from 11 s (8 atoms, 432 k-points, 5 steps) to 21 s (4 atoms, 4,394 k-points, 6 steps) on 16 vCPUs, summing to 65 s.", "r²SCAN single point (8 atoms, 8×8×8 k-mesh, spin-polarised, light settings): 41 s on 4 vCPUs (Intel Xeon).", "r²SCAN single point with band energies (4 atoms, 4,394 k-points, bands at 708 k-points, spin-polarised): 14 s on 16 vCPUs (AMD EPYC).", "Together these used 58 vCPU-minutes."]}}